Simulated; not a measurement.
{"formula": "C11H15N3O3", "space_group": "P-1", "property": "electric field gradients and quadrupole couplings", "method": {"name": "r²SCAN+rVV10", "program": "dft", "known_error": "In our tests on 74 crystals, 83 quadrupole couplings of various elements lay typically 10% from the measured ones, and within 25% four times in five, though small ones can be far off."}, "notes": ["The gradients are for atoms at rest. Vzz is the tensor's principal value of largest size. A coupling is the size of eQVzz/h, for the isotope's tabulated quadrupole moment Q (Stone, IAEA, INDC(NDS)-0833, 2021). A site's number counts its element's sites in the structure's order.", "Our tests had no ²H, and no ¹⁴N in a molecule. Where water or a CH₃, NH₃ or NH₄ group turns, a measured coupling is an average, and can be far smaller.", "The remaining notes are on the crystal's structure and ground state.", "In a crystal of molecules, the gap in r²SCAN+rVV10 was typically 35 to 45% narrower than by G₀W₀ in our tests."], "caution": "Some of these results are doubtful; see the notes after them.", "values": {"sites": {"C1": {"Vzz_1e21_V_per_m2": 3.44, "asymmetry": 0.13}, "C2": {"Vzz_1e21_V_per_m2": -2.98, "asymmetry": 0.61}, "C3": {"Vzz_1e21_V_per_m2": 2.63, "asymmetry": 1.0}, "C4": {"Vzz_1e21_V_per_m2": -0.49, "asymmetry": 0.67}, "C5": {"Vzz_1e21_V_per_m2": 3.44, "asymmetry": 0.5}, "C6": {"Vzz_1e21_V_per_m2": 1.64, "asymmetry": 0.3}, "C7": {"Vzz_1e21_V_per_m2": 4.17, "asymmetry": 0.15}, "C8": {"Vzz_1e21_V_per_m2": -3.71, "asymmetry": 0.04}, "C9": {"Vzz_1e21_V_per_m2": 1.06, "asymmetry": 0.9}, "C10": {"Vzz_1e21_V_per_m2": 3.43, "asymmetry": 0.24}, "C11": {"Vzz_1e21_V_per_m2": 0.97, "asymmetry": 0.23}, "H1": {"Vzz_1e21_V_per_m2": 2.23, "asymmetry": 0.23, "isotope": "2H", "quadrupole_coupling_size_MHz": 0.154, "highest_NQR_line_MHz": 0.124}, "H2": {"Vzz_1e21_V_per_m2": 2.73, "asymmetry": 0.07, "isotope": "2H", "quadrupole_coupling_size_MHz": 0.189, "highest_NQR_line_MHz": 0.145}, "H3": {"Vzz_1e21_V_per_m2": 2.77, "asymmetry": 0.07, "isotope": "2H", "quadrupole_coupling_size_MHz": 0.191, "highest_NQR_line_MHz": 0.147}, "H4": {"Vzz_1e21_V_per_m2": 1.71, "asymmetry": 0.19, "isotope": "2H", "quadrupole_coupling_size_MHz": 0.118, "highest_NQR_line_MHz": 0.094}, "H5": {"Vzz_1e21_V_per_m2": 2.7, "asymmetry": 0.08, "isotope": "2H", "quadrupole_coupling_size_MHz": 0.187, "highest_NQR_line_MHz": 0.144}, "H6": {"Vzz_1e21_V_per_m2": 2.98, "asymmetry": 0.11, "isotope": "2H", "quadrupole_coupling_size_MHz": 0.206, "highest_NQR_line_MHz": 0.16}, "H7": {"Vzz_1e21_V_per_m2": 2.73, "asymmetry": 0.01, "isotope": "2H", "quadrupole_coupling_size_MHz": 0.189, "highest_NQR_line_MHz": 0.142}, "H8": {"Vzz_1e21_V_per_m2": 2.75, "asymmetry": 0.02, "isotope": "2H", "quadrupole_coupling_size_MHz": 0.19, "highest_NQR_line_MHz": 0.143}, "H9": {"Vzz_1e21_V_per_m2": 2.75, "asymmetry": 0.08, "isotope": "2H", "quadrupole_coupling_size_MHz": 0.19, "highest_NQR_line_MHz": 0.147}, "H10": {"Vzz_1e21_V_per_m2": 2.64, "asymmetry": 0.1, "isotope": "2H", "quadrupole_coupling_size_MHz": 0.182, "highest_NQR_line_MHz": 0.141}, "H11": {"Vzz_1e21_V_per_m2": 2.68, "asymmetry": 0.04, "isotope": "2H", "quadrupole_coupling_size_MHz": 0.185, "highest_NQR_line_MHz": 0.141}, "H12": {"Vzz_1e21_V_per_m2": 2.86, "asymmetry": 0.03, "isotope": "2H", "quadrupole_coupling_size_MHz": 0.197, "highest_NQR_line_MHz": 0.15}, "H13": {"Vzz_1e21_V_per_m2": 2.7, "asymmetry": 0.07, "isotope": "2H", "quadrupole_coupling_size_MHz": 0.187, "highest_NQR_line_MHz": 0.144}, "H14": {"Vzz_1e21_V_per_m2": 2.83, "asymmetry": 0.04, "isotope": "2H", "quadrupole_coupling_size_MHz": 0.196, "highest_NQR_line_MHz": 0.148}, "H15": {"Vzz_1e21_V_per_m2": 2.82, "asymmetry": 0.03, "isotope": "2H", "quadrupole_coupling_size_MHz": 0.195, "highest_NQR_line_MHz": 0.148}, "O1": {"Vzz_1e21_V_per_m2": 13.7, "asymmetry": 0.27, "isotope": "17O", "quadrupole_coupling_size_MHz": 8.46, "highest_NQR_line_MHz": 2.5}, "O2": {"Vzz_1e21_V_per_m2": -12.6, "asymmetry": 0.77, "isotope": "17O", "quadrupole_coupling_size_MHz": 7.77, "highest_NQR_line_MHz": 2.14}, "O3": {"Vzz_1e21_V_per_m2": -12.3, "asymmetry": 0.76, "isotope": "17O", "quadrupole_coupling_size_MHz": 7.63, "highest_NQR_line_MHz": 2.1}, "N1": {"Vzz_1e21_V_per_m2": -4.8, "asymmetry": 0.66, "Vzz_axis": "at 88° to the line to its nearest atom, an H", "isotope": "14N", "quadrupole_coupling_size_MHz": 2.37, "highest_NQR_line_MHz": 2.17}, "N2": {"Vzz_1e21_V_per_m2": -7.95, "asymmetry": 0.09, "Vzz_axis": "at 87° to its shortest bond (to C)", "isotope": "14N", "quadrupole_coupling_size_MHz": 3.93, "highest_NQR_line_MHz": 3.03}, "N3": {"Vzz_1e21_V_per_m2": -7.49, "asymmetry": 0.38, "Vzz_axis": "towards a neighbouring C", "isotope": "14N", "quadrupole_coupling_size_MHz": 3.7, "highest_NQR_line_MHz": 3.12}}}, "structure": {"cell": {"a": 6.797, "b": 7.472, "c": 12.795, "alpha": 89.12, "beta": 74.72, "gamma": 64.46}, "sites": [["C", "2i", 0.0953, 0.1255, 0.1424], ["C", "2i", 0.1354, 0.2529, 0.6856], ["C", "2i", 0.1514, 0.1988, 0.4976], ["C", "2i", 0.2322, 0.0491, 0.6937], ["C", "2i", 0.2397, 0.2675, 0.9871], ["C", "2i", 0.2505, 0.989, 0.5063], ["C", "2i", 0.2908, 0.9155, 0.604], ["C", "2i", 0.303, 0.8611, 0.413], ["C", "2i", 0.3926, 0.3583, 0.9322], ["C", "2i", 0.3919, 0.238, 0.143], ["C", "2i", 0.3931, 0.6966, 0.6122], ["H", "2i", 0.0215, 0.4746, 0.5881], ["H", "2i", 0.0653, 0.7535, 0.8101], ["H", "2i", 0.0622, 0.0452, 0.0841], ["H", "2i", 0.0925, 0.331, 0.8365], ["H", "2i", 0.1722, 0.0253, 0.1982], ["H", "2i", 0.2603, -0.0014, 0.7703], ["H", "2i", 0.2683, 0.6405, 0.6129], ["H", "2i", 0.3108, 0.5162, 0.9643], ["H", "2i", 0.3658, 0.3926, 0.1453], ["H", "2i", 0.3423, 0.2067, 0.2267], ["H", "2i", 0.4165, 0.3474, 0.8446], ["H", "2i", 0.447, 0.6611, 0.6858], ["H", "2i", 0.4282, 0.8612, 0.8951], ["H", "2i", 0.4414, 0.7118, 0.0526], ["H", "2i", 0.4597, 0.3845, 0.4577], ["O", "2i", 0.0713, 0.3922, 0.7649], ["O", "2i", 0.1087, 0.2754, 0.4139], ["O", "2i", 0.1023, 0.2515, 0.9428], ["N", "2i", 0.1029, 0.3203, 0.5903], ["N", "2i", 0.2494, 0.2063, 0.0849], ["N", "2i", 0.3438, 0.7568, 0.336]], "relaxed_in": "r²SCAN+rVV10", "starting_structure": "a measured one from the Crystallography Open Database"}, "ground_state": {"method": "r²SCAN+rVV10", "program": "dft", "energy_above_hull_meV_per_atom": 161, "magnetic_order": "none"}, "notes_on_the_results": {"notes": ["By Löwdin's projections, N1's p orbital along the axis of Vzz holds 1.51 electrons, and the two across it 1.26 each on average; N2's p orbital along the axis of Vzz holds 1.55 electrons, and the two across it 1.18 each on average; N3's p orbital along the axis of Vzz holds 1.49 electrons, and the two across it 1.13 each on average. These counts move charge from anions to cations, so they compare only between sites with like neighbours, and to about 0.03 electron. In our tests such counts followed large changes of a gradient, but not always those of about 10%.", "Where the asymmetry is near 1, Vzz's sign and axis say little.", "The remaining notes are on the crystal's structure and ground state.", "Its volume ends 7% smaller than in the measured structure from which it began. The calculation leaves out thermal and zero-point expansion."]}, "run_times": {"this_property": ["r²SCAN+rVV10 single point with electric field gradients (64 atoms, 90 k-points): 21 s on 16 vCPUs (Intel Xeon).", "r²SCAN+rVV10 single point (64 atoms, 90 k-points): 37 s on 16 vCPUs (Intel Xeon).", "Together these used 15 vCPU-minutes."]}}